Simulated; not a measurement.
{"formula": "HfCoRu2B", "space_group": "P4/mmm", "property": "magnetic moments under pressure", "method": {"name": "r²SCAN, from cells of slightly less and more volume with the shape and atoms relaxed, at 0 K", "program": "dft", "known_error": "In our tests of r²SCAN on three strongly magnetic metals, the net moment's fall with pressure was within 12% of the measured one in two of them, but three times too small in YFe₂, and in 29 crystals whose d ln m/d ln V was 1 or more, another meta-GGA found no magnetic order in half, and typically differed by a factor of two in the rest."}, "notes": ["The values leave out spin–orbit coupling.", "The remaining notes are on the crystal's structure and ground state.", "r²SCAN puts the magnetic metals Cr, Fe and Co too low in energy beside many of their compounds, so one that has been made can seem unstable, most of all where that element is among its competing phases."], "caution": "The crystal's structure or ground state is in some doubt; see the notes after the results.", "values": {"log_moment_slope_with_log_volume": 2.64, "hydrostatic_bulk_modulus_GPa": 231}, "structure": {"cell": {"a": 4.114, "c": 3.846}, "sites": [["Hf", "1a", 0, 0, 0], ["Co", "1c", 0.5, 0.5, 0], ["Ru", "2e", 0, 0.5, 0.5], ["B", "1d", 0.5, 0.5, 0.5]], "relaxed_in": "r²SCAN", "starting_structure": "a calculated one from the Alexandria database"}, "ground_state": {"method": "r²SCAN", "program": "dft", "energy_above_hull_meV_per_atom": 55, "magnetic_order": "antiferromagnetic"}, "notes_on_the_results": {"notes": ["With 2% less and more volume (steps of 0.02 in ln V), and the shape and atoms relaxed, in the same magnetic order, the pressure changes by +4.82 and −4.41 GPa, which is a bulk modulus of 231 GPa. Each 1% of volume changes a by 0.32% and c by 0.36%.", "The integral of the spin density's size, which is 0.32 μB per atom, changes by −5.40% when squeezed and by +5.15% when stretched, so d ln m/d ln V is 2.64.", "The remaining notes are on the crystal's structure and ground state.", "Only some starts reach its moments, and DFT often gives such a metal moments that the real one lacks, so this one's may not be real."]}, "run_times": {"this_property": ["r²SCAN relaxation in a fixed cell, 5 runs (10 atoms, 648 k-points, spin-polarised, 1 step): 10 to 17 s each on 16 vCPUs (AMD EPYC), summing to 71 s."]}}